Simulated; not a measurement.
{"formula": "Ca5Mg4In4", "space_group": "I4/m", "property": "magnetic ground state among collinear orders", "method": {"name": "r²SCAN", "program": "dft", "known_error": "On metals with no moment on V to Ni or in an f shell in our tests, it told rightly whether a magnet has a net moment or is an antiferromagnet in 4 of 7, gave moments to 7 of 18 that have no magnetic order, and made weak magnets' moments several times too large. Its competing phases and elements may have used any of our builds. Put on one zero, their energies agreed within 0.13 meV per atom in nine of ten, but about one magnetic run in fifty ended in another state."}, "notes": ["The moments are spins alone, and a site's is that within a sphere whose radius is about 0.4 of its atom's shortest bond.", "A label such as Ca1 counts that element's sites, in the structure's order.", "The polarisation is averaged over about 0.1 eV."], "caution": "Some of these results are doubtful; see the notes after them.", "structure": {"cell": {"a": 12.668, "c": 4.652}, "sites": [["Ca", "2a", 0, 0, 0], ["Ca", "8h", 0.2956, 0.367, 0], ["Mg", "8h", 0.1048, 0.575, 0], ["In", "8h", 0.0565, 0.2535, 0]], "relaxed_in": "r²SCAN", "starting_structure": "a calculated one from the Alexandria database"}, "values": {"magnetic_order": "ferromagnetic", "kind_of_order_is_decided_in_this_method": true, "net_moment_μB_per_formula_unit": 0.26, "magnetisation_T": 0.008, "site_moments_μB": {"Ca1": 0.05}, "spin_polarisation_at_fermi_level_percent": 16, "list_of_orders": [{"order": "parallel spins", "energy_meV_per_magnetic_atom": 0}, {"order": "no moments", "energy_meV_per_magnetic_atom": 23}]}, "ground_state": {"method": "r²SCAN", "program": "dft", "energy_above_hull_meV_per_atom": 34}, "notes_on_the_results": {"notes": ["By their coarse meshes of k-points, the list's energies can be several meV off.", "DFT often gives a metal weak moments that the real one lacks, so this one's may not be real.", "This is the lowest state found from seven collinear starts. The list's distances and energies, per magnetic atom, are from rougher runs with fewer k-points, on the structure relaxed from parallel spins. With the two compared states relaxed and with the full k-points, the best other state lies 30 meV per magnetic atom higher. Most of the moment lies outside the spheres of the atoms that count as magnetic, so these energies aren't couplings between those atoms' spins. The atoms that count as magnetic here are 1/5 of the Ca."]}}